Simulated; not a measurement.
{"formula": "YPd2Sn", "space_group": "Fm-3m", "property": "phonon-limited electrical resistivity", "method": {"name": "Harmonic phonons and their coupling to the electrons by linear response in PBEsol, with spin–orbit coupling, and then the Boltzmann equation, whose result our own script scales to the converged plasma energy", "program": "dft", "known_error": "In our tests on 16 heavy metals it gave 0.6 to 1.3 times the measured resistivities, and typically 0.85 times."}, "notes": ["The mesh of phonons stands for a supercell 14 Å wide. The electrons' smearing of 0.4 eV, with which the phonons were calculated, can hide a weak charge-density wave. For the sums over the Fermi surface, the phonons and their coupling were interpolated onto a much denser mesh.", "In our tests on 19 superconductors, which were without spin–orbit coupling, λ in PBEsol missed the value inferred from experiment by a factor of 1.4 on average.", "It's in PBEsol since we don't run r²SCAN's linear response with spin–orbit coupling.", "The remaining notes are on the crystal's structure and ground state.", "A real form can lie above another if it is made at high pressure or temperature. DFT can also misrank two forms, as r²SCAN puts rutile above anatase, and hcp Co above bcc."], "caution": "Some of these results are doubtful; see the notes after them.", "structure": {"cell": {"a": 6.752}, "sites": [["Y", "4a", 0, 0, 0], ["Pd", "8c", 0.25, 0.25, 0.25], ["Sn", "4b", 0.5, 0.5, 0.5]], "relaxed_in": "r²SCAN", "starting_structure": "a measured one from the Crystallography Open Database"}, "values": {"resistivity_300K_microohm_cm": 94, "resistivity_rise_300K_percent_per_K": 0.34, "resistivity_77K_microohm_cm": 23, "resistivity_of_8nm_wire_along_best_of_three_axes_300K_microohm_cm": 110, "current_weighted_mean_free_path_300K_nm": 2.0, "drude_lifetime_300K_fs": 2.8, "electronic_thermal_conductivity_by_wiedemann_franz_300K_W_per_m_K": 7.8, "plasma_energy_eV": 4.3, "root_mean_square_fermi_speed_1e6_m_per_s": 0.53, "states_of_both_spins_at_fermi_level_per_eV_per_atom": 0.48, "electron_phonon_coupling_lambda": 1.43, "transport_electron_phonon_coupling": 1.68, "phonon_energy_below_which_half_of_the_transport_coupling_lies_meV": 3.8, "phonon_energy_below_which_half_of_the_resistivity_at_77K_lies_meV": 3.7}, "measured": ["Measured: electron–phonon coupling constant 0.7 (polycrystal, by McMillan's formula, inverted McMillan formula from Tc and the Debye temperature).", "Measured: resistivity 70.45 μΩ cm (polycrystal, 300 K, ac van der Pauw four-probe)."], "ground_state": {"method": "r²SCAN", "program": "dft", "energy_above_hull_meV_per_atom": 27, "magnetic_order": "none"}, "notes_on_the_results": {"notes": ["The values aren't for the structure given, but for the one to which it relaxes again in PBEsol without spin–orbit coupling, where its volume is 2.6% smaller.", "Half of λ_tr comes from phonons under 3.8 meV. Phonons this soft may be real, or too soft. In our test, r²SCAN gave Cd such phonons, and two to three times its measured resistivity.", "In μΩ cm, the resistivity is 1207 times the transport coupling, λ_tr, over the square of the plasma energy in eV, times 1.00 for how fully 300 K excites the phonons, and times 0.88 for the rest: the current favours the states that scatter least, and the bands change within kT of the Fermi level. The rise with temperature and the value at 77 K are by Ziman's formula, which at 77 K lay 10 to 80% above the full Boltzmann equation in our tests.", "The mean free path is so short that a real crystal's resistivity would begin to saturate, below the value given. The wire is a square one along an edge of the cubic cell, whose walls scatter every electron diffusely. Wires in other directions may differ: in our two tests on cubic metals, they gave up to 7% more in NiAl, and about twice as much in ReO₃.", "The mean free path isn't scaled to the converged plasma energy, and its convergence with the mesh for the Fermi surface wasn't checked. With an eighth of the points on the mesh for the Fermi surface, the resistivity comes out 1% lower, and the wire's differs by 1%. The full mesh's density of states is within 3% of the converged one. There were 2 runs, in which the phonons' mesh, the k-points and the Fermi surface's mesh stood for supercells of the following widths. At 12, 35 and 116 Å, the softest phonons depended much on their interpolation, and λ was 1.42. The run at 14, 43 and 114 Å gave this result. Since another run had very soft or imaginary phonons, the crystal may be nearly unstable, and the result is rougher than usual. At q = (0.5, 0.5, 0.5) in the reciprocal axes of the cell that is given, where a distortion would double the primitive cell, the phonons are merely interpolated, so an instability there could be missed.", "Its λ is over 1.3, and one so large is often overstated. In our test, three compounds with one got about two to three times the λ that measurements give. The resistivity rises with λ.", "The remaining notes are on the crystal's structure and ground state.", "The crystal lies 27 meV per atom above another structure of this formula, one built by analogy with a form of YPt₂Sn, in space group P6_3/mmc."]}, "run_times": {"this_property": ["PBEsol single point (4 atoms, 5×5×5 k-mesh): 4 s on 4 vCPUs (Intel Xeon).", "PBEsol relaxation, 2 runs (4 atoms): 6 s (8×8×8 k-mesh, 4 steps) and 14 s (14×14×14 k-mesh, 5 steps) on 4 vCPUs (Intel Xeon).", "PBEsol+SOC DFPT electron–phonon coupling with its ground state, Boltzmann resistivity and Eliashberg equations, 2 runs (4 atoms): 19 min (9×9×9 k-mesh, 3×3×3 q-mesh, 24×24×24 fine k- and q-mesh) and 25 min (432 k-points, 16-point q-mesh, 16,000-point fine k- and q-mesh) on 60 vCPUs (Intel Xeon).", "Together these used 44 vCPU-hours."]}}